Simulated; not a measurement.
{"formula": "C3H9AlO9", "space_group": "R-3", "property": "electric field gradients and quadrupole couplings", "method": {"name": "r²SCAN+rVV10", "program": "dft", "known_error": "In our tests on 74 crystals, 83 quadrupole couplings of various elements lay typically 10% from the measured ones, and within 25% four times in five, though small ones can be far off."}, "notes": ["The gradients are for atoms at rest. Vzz is the tensor's principal value of largest size. A coupling is the size of eQVzz/h, for the isotope's tabulated quadrupole moment Q (Stone, IAEA, INDC(NDS)-0833, 2021). A site's number counts its element's sites in the structure's order.", "Our tests had no ²H. Where water or a CH₃, NH₃ or NH₄ group turns, a measured coupling is an average, and can be far smaller.", "The remaining notes are on the crystal's structure and ground state.", "In a crystal of molecules, the gap in r²SCAN+rVV10 was typically 35 to 45% narrower than by G₀W₀ in our tests."], "caution": "Some of these results are doubtful; see the notes after them.", "structure": {"cell": {"a": 9.498, "c": 16.7}, "sites": [["Al", "6c", 0, 0, 0.228], ["H", "18f", 0.013, 0.2636, 0.276], ["H", "18f", 0.0255, 0.2657, 0.1144], ["H", "18f", 0.0888, 0.8801, 0.6609], ["C", "18f", 0.0648, 0.5409, 0.7837], ["O", "18f", 0.0071, 0.8441, 0.7051], ["O", "18f", 0.0151, 0.8446, 0.1637], ["O", "18f", 0.0348, 0.444, 0.2593]], "relaxed_in": "r²SCAN+rVV10", "starting_structure": "a measured one from the Crystallography Open Database"}, "values": {"sites": {"Al": {"Vzz_1e21_V_per_m2": -0.086, "asymmetry": 0.0, "Vzz_axis": "along c", "isotope": "27Al", "quadrupole_coupling_size_MHz": 0.305, "highest_NQR_line_MHz": 0.091}, "H1": {"Vzz_1e21_V_per_m2": 2.85, "asymmetry": 0.16, "isotope": "2H", "quadrupole_coupling_size_MHz": 0.197, "highest_NQR_line_MHz": 0.156}, "H2": {"Vzz_1e21_V_per_m2": 2.44, "asymmetry": 0.05, "isotope": "2H", "quadrupole_coupling_size_MHz": 0.169, "highest_NQR_line_MHz": 0.129}, "H3": {"Vzz_1e21_V_per_m2": 2.65, "asymmetry": 0.17, "isotope": "2H", "quadrupole_coupling_size_MHz": 0.183, "highest_NQR_line_MHz": 0.145}, "C": {"Vzz_1e21_V_per_m2": 4.35, "asymmetry": 0.56}, "O1": {"Vzz_1e21_V_per_m2": -13.1, "asymmetry": 0.53, "isotope": "17O", "quadrupole_coupling_size_MHz": 8.13, "highest_NQR_line_MHz": 2.32}, "O2": {"Vzz_1e21_V_per_m2": -11.6, "asymmetry": 0.85, "isotope": "17O", "quadrupole_coupling_size_MHz": 7.19, "highest_NQR_line_MHz": 1.95}, "O3": {"Vzz_1e21_V_per_m2": -11.8, "asymmetry": 0.49, "isotope": "17O", "quadrupole_coupling_size_MHz": 7.33, "highest_NQR_line_MHz": 2.11}}}, "ground_state": {"method": "r²SCAN+rVV10", "program": "dft", "energy_above_hull_meV_per_atom": 66, "magnetic_order": "none"}, "notes_on_the_results": {"notes": ["By Löwdin's projections, Al's p orbital along the axis of Vzz holds 0.38 electrons, and the two across it 0.39 each on average. These counts move charge from anions to cations, so they compare only between sites with like neighbours, and to about 0.03 electron. In our tests an imbalance of under 0.2 electron followed the gradient poorly.", "Where the asymmetry is near 1, Vzz's sign and axis say little."]}, "run_times": {"this_property": ["r²SCAN+rVV10 single point with electric field gradients (44 atoms, 108 k-points): 12 s on 16 vCPUs (AMD EPYC).", "r²SCAN+rVV10 single point (44 atoms, 108 k-points): 12 s on 16 vCPUs (AMD EPYC).", "Together these used 6.4 vCPU-minutes."]}}